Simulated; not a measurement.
{"title": "Electromigration barriers: the Mo vacancy on Mo(110)", "crystal": {"formula": "Mo", "structure": "bcc", "space group": "Im-3m (229)", "r²SCAN conventional cell's edges in Å, and its angles": [3.151, 3.151, 3.151, 90.0, 90.0, 90.0]}, "face": "An ideal cut, bare and relaxed, with no search for a reconstruction. Of the 3 densest lattice planes that were compared, this has the lowest r²SCAN surface energy, as the mean of a cut's two sides.", "method": "Plane-wave PAW DFT, in a periodic slab of 75 atoms, 8.8 Å thick, with its lowest layers held, about 15 Å of vacuum and a dipole correction, at the perfect crystal's lattice at 0 K, with no spin–orbit coupling or zero-point energy. The learned potential PET-MAD proposed the starting structures, and gives none of the values. Structures and vibrations are r²SCAN's, without spin, with 0.25 eV of Gaussian smearing and k-points about 0.24 Å⁻¹ apart. Energies are single points on an interpolated mesh that is twice as fine, extrapolated from 0.15 eV of smearing to none, each with a search for lower electronic and magnetic states at 0.30 Å⁻¹. PBEsol and RPBE take those structures, scaled to their own volumes of the crystal. The smooth cutoff's middle is 450 eV in r²SCAN and 360 eV in the others.", "lab_check": "This method missed its lab check. The main method differed from 11 measured barriers of a metal's own adatom, on faces of Al, Cu, Ir, Rh and W, by 22% on average (9 too high), and gave no value for 1 more. Our limit for passing is 20%. Vacancies, formation energies and compounds' faces are unchecked.", "our_tests": "In r²SCAN, on pure metals, larger slabs moved 47 defects' easiest barriers on average by 5% of their mean size (0.29 eV at most, and 8 by over 10%), their formation energies by 10% (0.22 eV, and 22), and 39 activation energies by 4% (0.28 eV, and 7). Denser k-points moved barriers and activation energies by under 1% on average, and δD's prefactor by up to twofold. Compounds' faces weren't tested so. A search can miss a lower form or route. ", "about": "As this defect travels it carries 1 Mo atom the other way. A migration barrier is the highest saddle of the lowest route found on which the defect advances without end, over the lowest form that has the same atoms, which needn't lie on that route. How much it carries depends on its number too, so the activation energy adds its formation energy, with atoms taken from or given to the bulk. δD is its number per area in equilibrium, with its vibrations' entropy, times its diffusion coefficient and an atom's volume, on a terrace with no steps or thermal expansion. Neither δD nor the activation energy is given where it forms for under 0.15 eV in this slab, since a face with so cheap a defect wouldn't stay as it was cut. Rates are from classical harmonic transition-state theory, with the forms in equilibrium with each other, and are poor for barriers under about 0.15 eV. All methods use r²SCAN's vibrations of all the free atoms, in which any mode under 0.6 THz counts as that, but for a saddle's unstable one. Diffusion is that of a walk on the listed hops. A hop with no prefactor of its own takes that of r²SCAN's limiting one, and a form with no vibrations of its own takes the entropy of r²SCAN's lowest. The walk's count of parallel paths can be threefold off. The temperatures stand for a working chip, an accelerated test and the hottest step in making its wiring, at zero pressure. The current's force isn't calculated here. Lengths are in Å, volumes in Å³, charges in e and moments in μB. Bader charges are rough, and are left out where the program found their basins unstable.", "search": {"about": "The potential tried hops of near atoms into an empty site, and of two in a chain where one alone fell back. The defect had to stay within about 5 Å across, with at most three further misplaced atoms or empty sites, and no deeper than 1.6 Å. It sought no saddle over 7 eV. r²SCAN screened the likely hops by single points, and refined the lowest routes by climbing-image elastic bands.", "on the potential": {"forms": 1, "elastic bands": 5}, "in r²SCAN": {"single points": 2, "relaxations": 1, "elastic bands": 1}}, "formation energy of its lowest form, eV": {"r²SCAN": 1.51, "PBEsol": 1.54, "RPBE": 1.35, "spread": "0.19 eV, or 13% of their mean size"}, "supercell": [[0.9096, -10.2904, 0.0], [10.0051, 2.5726, 0.0], [0.0, 0.0, 24.0]], "top layers of the clean face, in r²SCAN": {"Mo": {"mean Bader charge": -0.07}}, "forms, with energies over each method's lowest": [{"form": 1, "energy, eV": {"r²SCAN": 0.0, "PBEsol": 0.0, "RPBE": 0.0}, "in r²SCAN": {"parts": [{"part": "Mo vacancy", "site's depth under the top": 0.0, "neighbours": {"Mo": "2 at 2.63, 4 at 2.81, 2 at 3.05, 2 at 3.18"}, "neighbours in the perfect cell": {"Mo": "2 at 2.64, 4 at 2.73, 2 at 3.07, 2 at 3.15"}}], "structure": {"elements, in order": "Mo74", "positions": [[2.7287, -7.7178, 6.5], [3.6382, -6.4315, 8.7279], [1.8191, -5.1452, 6.5], [2.7287, -3.8589, 8.7279], [0.9096, -2.5726, 6.5], [1.8191, -1.2863, 8.7279], [0.0, 0.0, 6.5], [1.8191, -9.0041, 8.7279], [5.4573, -7.7178, 6.5], [6.3669, -6.4315, 8.7279], [4.5478, -5.1452, 6.5], [5.4573, -3.8589, 8.7279], [3.6382, -2.5726, 6.5], [4.5478, -1.2863, 8.7279], [2.7287, 0.0, 6.5], [4.5478, -9.0041, 8.7279], [8.186, -7.7178, 6.5], [9.0955, -6.4315, 8.7279], [7.2764, -5.1452, 6.5], [8.186, -3.8589, 8.7279], [6.3669, -2.5726, 6.5], [7.2764, -1.2863, 8.7279], [5.4573, 0.0, 6.5], [6.3669, 1.2863, 8.7279], [10.0051, -5.1452, 6.5], [0.9096, -6.4315, 8.7279], [9.0955, -2.5726, 6.5], [10.0051, -1.2863, 8.7279], [8.186, 0.0, 6.5], [9.0955, 1.2863, 8.7279], [2.7286, -7.718, 10.9641], [3.6321, -6.4402, 13.2069], [1.8149, -5.1458, 10.9542], [2.7129, -3.8559, 13.1886], [1.8051, -5.069, 15.279], [0.9062, -2.5685, 10.9512], [1.8347, -1.2897, 13.1883], [0.9316, -2.6235, 15.3179], [0.0069, 0.0098, 10.974], [1.8253, -8.9956, 13.2073], [-0.014, -0.0199, 15.2654], [5.4585, -7.722, 10.9542], [6.3755, -6.4456, 13.1886], [5.5348, -7.7071, 15.2791], [4.5408, -5.1553, 10.974], [5.4527, -3.8655, 13.2169], [4.5616, -5.1252, 15.2653], [3.6412, -2.5772, 10.9515], [4.5518, -1.2858, 13.1792], [3.6153, -2.5227, 15.3181], [2.733, 0.0001, 10.9544], [4.5236, -8.9872, 13.2], [2.7413, -0.0773, 15.2785], [8.191, -7.7197, 10.9513], [9.0871, -6.4183, 13.1887], [8.1321, -7.713, 15.3178], [7.2713, -5.1438, 10.9515], [8.1856, -3.8548, 13.1789], [7.3304, -5.1508, 15.3178], [6.3644, -2.5762, 10.9454], [7.2764, -1.2867, 13.1856], [6.3788, -2.5571, 15.3047], [5.456, 0.0006, 10.9533], [6.3671, 1.2819, 13.1787], [5.4468, 0.0072, 15.3062], [10.0037, -5.1413, 10.9542], [0.9338, -6.4489, 13.2002], [9.9289, -5.1573, 15.2785], [9.0968, -2.5736, 10.9533], [10.0014, -1.2874, 13.1788], [9.1052, -2.5809, 15.3063], [8.1884, 0.0032, 10.9454], [9.0999, 1.2924, 13.2166], [8.1745, -0.0157, 15.3043]]}}}], "hops, with energies likewise": [{"hop": 1, "from form": 1, "to form": 1, "moves": ["Mo goes 2.88 Å, from Mo's site to Mo's site"], "saddle, eV": {"r²SCAN": 1.39, "PBEsol": 1.31, "RPBE": 1.25}, "r²SCAN Vineyard prefactor from form 1, THz": 130.0}], "directions": {"along [001]": {"the hops in one period of r²SCAN's route, each in some orientation and sense": [1], "limiting hop": {"r²SCAN": 1, "PBEsol": 1, "RPBE": 1}, "migration barrier, eV": {"r²SCAN": 1.39, "PBEsol": 1.31, "RPBE": 1.25, "spread": "0.14 eV, or 11% of their mean size"}, "activation energy, with its formation, eV": {"r²SCAN": 2.9, "PBEsol": 2.85, "RPBE": 2.6, "spread": "0.30 eV, or 11% of their mean size"}, "rates": {"r²SCAN unstable mode, i THz": 2.2, "r²SCAN Vineyard prefactor from form 1, in the fixed cell, THz": 130.0, "log10 of the passages over one such saddle each way, per second, over the number of defects in the lowest form": {"100 °C": {"r²SCAN": -4.7, "PBEsol": -3.5, "RPBE": -2.8, "spread": 1.9}, "300 °C": {"r²SCAN": 1.9, "PBEsol": 2.6, "RPBE": 3.1, "spread": 1.2}, "400 °C": {"r²SCAN": 3.7, "PBEsol": 4.3, "RPBE": 4.8, "spread": 1.1}}}, "log10 of the defect's own diffusion coefficient at 300 °C, in cm²/s": {"r²SCAN": -13.5, "PBEsol": -12.7, "RPBE": -12.2}, "log10 of δD, in cm³/s": {"100 °C": {"r²SCAN": -47.7, "PBEsol": -47.0, "RPBE": -43.7, "spread": 4.0}, "300 °C": {"r²SCAN": -34.0, "PBEsol": -33.6, "RPBE": -31.4, "spread": 2.6}, "400 °C": {"r²SCAN": -30.2, "PBEsol": -29.9, "RPBE": -28.0, "spread": 2.2}}, "limiting saddle, in r²SCAN": {"moving atoms": [{"element": "Mo", "off the straight line": 0.04, "neighbours": {"Mo": "2 at 2.58, 2 at 2.65"}, "Bader charge": 0.01}], "structure": {"elements, in order": "Mo74", "positions": [[2.7287, -7.7178, 6.5], [3.6382, -6.4315, 8.7279], [1.8191, -5.1452, 6.5], [2.7287, -3.8589, 8.7279], [0.9096, -2.5726, 6.5], [1.8191, -1.2863, 8.7279], [0.0, 0.0, 6.5], [1.8191, -9.0041, 8.7279], [5.4573, -7.7178, 6.5], [6.3669, -6.4315, 8.7279], [4.5478, -5.1452, 6.5], [5.4573, -3.8589, 8.7279], [3.6382, -2.5726, 6.5], [4.5478, -1.2863, 8.7279], [2.7287, 0.0, 6.5], [4.5478, -9.0041, 8.7279], [8.186, -7.7178, 6.5], [9.0955, -6.4315, 8.7279], [7.2764, -5.1452, 6.5], [8.186, -3.8589, 8.7279], [6.3669, -2.5726, 6.5], [7.2764, -1.2863, 8.7279], [5.4573, 0.0, 6.5], [6.3669, 1.2863, 8.7279], [10.0051, -5.1452, 6.5], [0.9096, -6.4315, 8.7279], [9.0955, -2.5726, 6.5], [10.0051, -1.2863, 8.7279], [8.186, 0.0, 6.5], [9.0955, 1.2863, 8.7279], [2.7253, -7.7196, 10.9463], [3.642, -6.4322, 13.1387], [1.8225, -5.1433, 10.9462], [2.722, -3.8655, 13.2195], [2.2723, -6.4318, 15.3217], [0.9089, -2.5687, 10.9593], [1.8192, -1.2862, 13.2013], [0.9083, -2.5794, 15.2825], [0.0051, 0.0113, 10.969], [1.826, -8.9973, 13.22], [0.0388, -0.0087, 15.3123], [5.4655, -7.7256, 10.9453], [6.3756, -6.4357, 13.1973], [5.464, -7.7103, 15.2796], [4.5557, -5.1456, 10.9487], [5.4592, -3.8626, 13.1941], [4.5919, -5.1465, 15.2874], [3.6332, -2.5838, 10.9689], [4.5394, -1.2913, 13.2033], [3.5998, -2.5636, 15.312], [2.7293, -0.0038, 10.9593], [4.528, -8.9921, 13.2014], [2.7309, 0.0067, 15.2827], [8.1884, -7.7209, 10.9545], [9.0938, -6.4278, 13.1941], [8.1715, -7.7205, 15.3112], [7.2764, -5.1452, 10.9513], [8.1773, -3.8548, 13.1973], [7.2759, -5.1452, 15.3282], [6.3645, -2.5696, 10.9546], [7.2796, -1.2821, 13.1878], [6.382, -2.5699, 15.3112], [5.4508, -0.0057, 10.9595], [6.3639, 1.2821, 13.1878], [5.4559, 0.0012, 15.3015], [9.9971, -5.145, 10.9486], [0.9058, -6.4306, 13.1382], [9.9607, -5.1446, 15.2877], [9.0873, -2.5648, 10.9452], [10.0251, -1.2982, 13.2014], [9.0894, -2.5801, 15.2796], [8.1926, 0.0057, 10.9595], [9.1042, 1.2914, 13.2035], [8.1879, -0.001, 15.3016]]}}}, "across [001]": {"the hops in one period of r²SCAN's route, each in some orientation and sense": [1], "limiting hop": {"r²SCAN": 1, "PBEsol": 1, "RPBE": 1}, "energies and rates": "the same as along [001]", "log10 of the defect's own diffusion coefficient at 300 °C, in cm²/s": {"r²SCAN": -13.2, "PBEsol": -12.4, "RPBE": -11.9}, "log10 of δD, in cm³/s": {"100 °C": {"r²SCAN": -47.4, "PBEsol": -46.7, "RPBE": -43.4, "spread": 4.0}, "300 °C": {"r²SCAN": -33.7, "PBEsol": -33.3, "RPBE": -31.1, "spread": 2.6}, "400 °C": {"r²SCAN": -29.9, "PBEsol": -29.6, "RPBE": -27.7, "spread": 2.2}}}}, "repeated in a wider and thicker slab of 126 sites, with no vibrations": {"formation energy, eV": {"r²SCAN": 1.55, "PBEsol": 1.55, "RPBE": 1.38}, "migration barrier, eV": {"along [001]": {"r²SCAN": 1.31, "PBEsol": 1.21, "RPBE": 1.16}, "across [001]": {"r²SCAN": 1.31, "PBEsol": 1.21, "RPBE": 1.16}}}, "for reference, copper's vacancy on (111), calculated alike": {"migration barrier, eV": {"r²SCAN": 0.74, "PBEsol": 0.75, "RPBE": 0.63}, "activation energy, with its formation, eV": {"r²SCAN": 1.61, "PBEsol": 1.68, "RPBE": 1.35}}, "run_times": ["r²SCAN relaxation of the crystal, and its stresses in each functional, in the DFT code (1 atoms): 15 s on 16 vCPUs (AMD EPYC).", "r²SCAN relaxation of the clean face in the DFT code, 2 runs (5 to 6 atoms): 7 to 8 s each on 16 vCPUs (AMD EPYC).", "r²SCAN relaxation (75 atoms): 22 s on 16 vCPUs (AMD EPYC).", "r²SCAN single point, with a search for lower electronic states, in the DFT code, 6 runs (74 to 126 atoms): 21 to 53 s each on one H200.", "PBEsol single point, with a search for lower electronic states, in the DFT code, 6 runs (74 to 126 atoms): 15 to 27 s each on one H200.", "RPBE single point, with a search for lower electronic states, in the DFT code, 6 runs (74 to 126 atoms): 16 to 24 s each on one H200.", "r²SCAN vibrations in the DFT code, 3 runs (74 to 75 atoms): 18 to 192 s each on one H200.", "search for forms and paths on a learned potential, 2 runs (74 to 125 atoms): 80 to 82 s each on 16 vCPUs (AMD EPYC, Intel Xeon).", "r²SCAN single points on proposed structures in the DFT code, 2 runs (74 to 125 atoms): 10 to 11 s each on one H200.", "r²SCAN relaxation, 3 runs (74 to 126 atoms): 11 to 15 s each on one H200.", "r²SCAN climbing-image elastic band in the DFT code, 2 runs (74 to 125 atoms): 34 to 47 s each on one H200."]}